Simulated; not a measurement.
{"series": "Hf0.5Zr0.5O2 with 2 Ce on cation sites, in a cell of 32 formula units, as a (111) film", "what_changes": "the strain", "about": "These values are gathered from the members' own records, and the series may have further members that aren't given here. A pair of members is compared in the methods that have both. The methods disagree on it if two put it in opposite orders, each by more than any stated margin, and it's otherwise too close to tell if one is within that margin. Signs are counted likewise. A percentage is null where the mean size is within the margin. Agreement between methods doesn't show that they're right.", "quantities": [{"quantity": "the monoclinic (P2₁/c) phase's energy over that of the polar phase in the film's named orientation, in meV per formula unit"}, {"quantity": "the tetragonal (P4₂/nmc) phase's energy over that of the polar phase in the film's named orientation, in meV per formula unit"}, {"quantity": "the best-oriented polar phase's energy over that of the polar phase in the film's named orientation, in meV per formula unit"}, {"quantity": "the polar phase's gap, in eV", "methods_and_checks": ["DFT, from structures that the learned potential PET-MAD proposed. Each semilocal functional has its own relaxations, and any other method is a single point on those of r²SCAN+rVV10. A film is a bulk cell, strained from its own composition's stress-free polar phase. The gap counts a defect's level. The nearest checks against measurements follow. The HSE06 gap, against a film of Hf0.5Zr0.5O2: 6% too high on 1 value (mark 10%). This met our marks."], "agreement": {"margin": 0.03, "all methods": {"on_each_pair's_order": {"agree": 17, "disagree": 0, "too_close_to_tell": 4}}}}, {"quantity": "the barrier to uniform reversal by the tetragonal structure, in meV per formula unit"}, {"quantity": "the barrier to uniform reversal across the cation planes, in meV per formula unit"}, {"quantity": "the barrier on the lowest free path found, in meV per formula unit"}, {"quantity": "the polarisation that reverses by the tetragonal structure, in μC/cm²", "methods_and_checks": ["DFT, from structures that the learned potential PET-MAD proposed. Each semilocal functional has its own relaxations, and any other method is a single point on those of r²SCAN+rVV10. A film is a bulk cell, strained from its own composition's stress-free polar phase. The nearest checks against measurements follow, for r²SCAN+rVV10. The polarisation by the tetragonal route, against spontaneous ones inferred from Y-doped HfO2 films: 12% off on 3 values (mark 20%). This met our marks. That polarisation, against √3 times the remanent one of (111) HfO2 films with Ce, Y or Zr: 2.1 times as large on 5 values (mark 20%); the changes are 46% off; 2 of 2 go the right way. This missed our marks. A remanent value counts only the part of a film that is polar and switches."], "agreement": {"margin": 0.3, "all methods": {"on_each_pair's_order": {"agree": 21, "disagree": 0}}}}, {"quantity": "the polarisation that reverses across the cation planes, in μC/cm²", "methods_and_checks": ["DFT, from structures that the learned potential PET-MAD proposed. Each semilocal functional has its own relaxations, and any other method is a single point on those of r²SCAN+rVV10. A film is a bulk cell, strained from its own composition's stress-free polar phase. The nearest checks against measurements follow, for r²SCAN+rVV10. The polarisation by the tetragonal route, against spontaneous ones inferred from Y-doped HfO2 films: 12% off on 3 values (mark 20%). This met our marks. That polarisation, against √3 times the remanent one of (111) HfO2 films with Ce, Y or Zr: 2.1 times as large on 5 values (mark 20%); the changes are 46% off; 2 of 2 go the right way. This missed our marks. A remanent value counts only the part of a film that is polar and switches."], "agreement": {"margin": 0.3, "all methods": {"on_each_pair's_order": {"agree": 21, "disagree": 0}}}}]}